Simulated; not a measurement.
{"conductor": "NiAl (CsCl type)", "boundary": "Σ27 (115)[1-10] symmetric tilt boundary", "disorientation_deg": 31.6, "series": ["The resistance of grain boundaries in NiAl (CsCl type): symmetric tilt about [1-10]", "The resistance of the Σ27 (115)[1-10] symmetric tilt boundary in cubic conductors"], "method": "Landauer transmission at zero bias between two semi-infinite perfect crystals, from plane-wave PAW DFT in our DFT code, in r²SCAN, PBEsol and LAK (the meta-GGA of Lebeda, Aschebrock and Kümmel), all on one structure. The junction's potential comes from a slab of 174 atoms, with about 15 Å or more of each crystal, k-points that span 38 Å or more, a Gaussian smearing of 0.1 eV and no search for lower electronic states. The program then solved that slab again with Fermi–Dirac occupations at 300 K, on k-points that it chose for an error of 1% in the resistance (155 inequivalent ones in r²SCAN, where the table of runs counts the first run's). Each crystal's potential comes from a bulk run of its own. The plane waves fade out smoothly around 480 eV in r²SCAN, 360 eV in PBEsol and 570 eV in LAK. The conductance per area, G, is averaged over the electrons' energies at 300 K, with the atoms at rest, and is summed over 390 inequivalent k-points in r²SCAN, which the program refined. With G₁ and G₂ the perfect crystals' ballistic conductances, the specific resistance is 1/G − (1/G₁ + 1/G₂)/2, a formula that takes the arriving electrons' directions to be randomised. 1 fΩ m² is 10⁻¹⁵ Ω m².", "structure_found_by": "The clean boundary is flat, ordered and at 0 K. 490 trials on interatomic potentials, ranked by the learned potential PET-MAD, proposed its forms, at the crystal's own composition. r²SCAN relaxed the best in a periodic bicrystal, whose boundaries are about 12 Å apart, and this is the lowest that ended soundly, or the simplest that ties with it. It was then set between two perfect crystals at r²SCAN's lattice, which were held at the offset of that bicrystal's grains, and r²SCAN relaxed the 19 Å between them again, in a slab with about 7 Å or more of each.", "tests": "On 15 ordered grain boundaries in 11 conductors, 25 Å of each crystal in the slab changed the resistance by at most 0.5%. Relaxing a region about 10 Å thicker around each of those boundaries changed its resistance by at most 2%. As a second code, SIESTA with TBtrans repeated 200 of our smaller ordered boundaries in PBEsol, on the same structures and by the same formula. Of those, 95 had a guest, and 183 were drawn at random. It gave no result on 2 more. Our DFT code's whole resistance differed from SIESTA's by a median 1.3%, and by at most 20%.", "lab_check": "We found no usable measurement of the resistance of a boundary or fault in such a compound. On elemental metals' clean boundaries this method missed its lab check, as in earlier studies, since real polycrystals resisted up to several times as much.", "results": {"r²SCAN": {"specific_resistance_fOhm_m2": 0.706, "conductance_per_fOhm_m2": 0.5838, "perfect_crystal's_ballistic_conductance_per_fOhm_m2": 0.994, "percent_of_channels_reflected": 41.2, "program's_estimate_of_the_k_sum's_error_in_the_conductance_percent": 0.6}, "PBEsol": {"specific_resistance_fOhm_m2": 0.687, "conductance_per_fOhm_m2": 0.5927, "perfect_crystal's_ballistic_conductance_per_fOhm_m2": 0.999, "percent_of_channels_reflected": 40.7, "program's_estimate_of_the_k_sum's_error_in_the_conductance_percent": 0.6}, "LAK": {"specific_resistance_fOhm_m2": 0.735, "conductance_per_fOhm_m2": 0.5736, "perfect_crystal's_ballistic_conductance_per_fOhm_m2": 0.992, "percent_of_channels_reflected": 42.2, "program's_estimate_of_the_k_sum's_error_in_the_conductance_percent": 0.7}}, "range_across_methods_as_percent_of_their_mean": 6.9, "resistivity_that_one_such_boundary_across_a_line_every_10_nm_would_add_uOhm_cm": {"r²SCAN": 7.06, "PBEsol": 6.87, "LAK": 7.35}, "copper_calculated_likewise": {"boundary": "Σ5 (210)[001] symmetric tilt boundary", "specific_resistance_fOhm_m2": {"r²SCAN": 0.142, "PBEsol": 0.14, "LAK": 0.146}, "this_boundary's_over_that": {"r²SCAN": 5.0, "PBEsol": 4.9, "LAK": 5.0}}, "the_boundary": {"about": "In r²SCAN, for the clean boundary in the periodic bicrystal. A bond joins unlike atoms within 3.1 Å. An atom is disturbed if its neighbours lie, as a root mean square, over a tenth of the shortest bond from their places in either grain.", "lattice_constants_A": [2.864, 2.864, 2.864], "energy_J_m2": 1.198, "excess_volume_A3_per_A2": 0.34, "repeat's_area_A2": 42.6, "the_boundary's_plane_is": "no mirror or glide plane", "disturbed_atoms_per_nm2": 49.3, "net_bonds_missing_per_nm2": 16.4, "shortest_distances_A": {"bicrystal": {"Al–Al": 2.59, "Al–Ni": 2.29, "Ni–Ni": 2.44}, "bulk": {"Al–Al": 2.86, "Al–Ni": 2.48, "Ni–Ni": 2.86}}}, "its_electrons": {"method": "r²SCAN", "percent_reflected_at_0.15_eV_below_the_Fermi_level_at_it_and_0.15_eV_above": [41, 41, 42]}, "structure": {"repeat_in_the_plane_A": [[4.05, 0.0, 0.0], [-2.025, 10.5221, 0.0]], "lower_crystal": {"fills_the_heights_below_A": 3.156, "vectors_A": [[4.05, 0.0, 0.0], [2.025, 10.5221, 0.0], [2.025, 1.9485, 0.5511]], "atoms_A": [["Ni", -1.012, 5.382, 4.396], ["Al", -1.012, 6.94, 6.325]]}, "atoms_between_A": [["Ni", 3.037, 1.487, 3.298], ["Al", -1.012, 7.732, 3.577], ["Ni", 1.012, 3.429, 3.832], ["Al", 1.012, 9.676, 4.132], ["Ni", -1.012, 5.385, 4.377], ["Al", 1.012, 1.095, 4.683], ["Ni", 1.012, 7.326, 4.933], ["Al", 3.037, 3.039, 5.225], ["Ni", -1.012, 9.291, 5.538], ["Al", 1.012, 4.98, 5.757], ["Ni", 3.037, 0.72, 6.072], ["Al", -1.012, 6.945, 6.315], ["Ni", 1.012, 2.652, 6.633], ["Al", 1.012, 8.887, 6.862], ["Ni", 3.037, 4.585, 7.129], ["Al", 1.012, 0.345, 7.477], ["Ni", 1.012, 6.515, 7.665], ["Al", 3.037, 2.284, 8.019], ["Ni", -1.012, 8.546, 8.268], ["Al", 1.012, 4.197, 8.556], ["Ni", 1.012, 10.45, 8.784], ["Al", -1.012, 6.104, 9.004], ["Ni", 1.012, 1.912, 9.445], ["Al", 1.012, 8.131, 9.536], ["Ni", 3.037, 3.867, 9.979], ["Al", -1.012, 9.989, 10.429], ["Ni", 1.012, 5.741, 10.475], ["Al", 3.037, 1.452, 10.684], ["Ni", -1.012, 7.628, 10.735], ["Al", 1.012, 3.555, 11.63], ["Al", -1.012, 5.518, 11.948], ["Ni", 1.012, 1.264, 11.995], ["Al", 1.012, 7.526, 12.117], ["Ni", 1.012, 10.099, 12.373], ["Ni", -1.012, 8.491, 13.025], ["Ni", 1.012, 5.401, 13.249], ["Al", 3.037, 1.941, 13.272], ["Al", 1.012, 0.083, 13.958], ["Ni", 3.037, 4.227, 14.112], ["Al", 1.012, 8.674, 14.44], ["Ni", 1.012, 2.491, 14.494], ["Al", -1.012, 6.621, 14.672], ["Ni", 3.037, 0.489, 15.292], ["Al", 1.012, 4.726, 15.497], ["Ni", -1.012, 8.929, 15.736], ["Al", 3.037, 2.793, 16.029], ["Ni", 1.012, 7.052, 16.291], ["Al", 1.012, 0.86, 16.591], ["Ni", 3.037, 5.17, 16.82], ["Al", 1.012, 9.402, 17.14], ["Ni", 1.012, 3.191, 17.408], ["Al", -1.012, 7.456, 17.674], ["Ni", 3.037, 1.243, 17.968], ["Al", 1.012, 5.526, 18.233], ["Ni", -1.012, 9.794, 18.497], ["Al", 3.037, 3.59, 18.774], ["Ni", 1.012, 7.865, 19.077], ["Al", 1.012, 1.63, 19.333], ["Ni", -1.012, 5.918, 19.61], ["Al", 1.012, 10.203, 19.885], ["Ni", 1.012, 3.972, 20.172], ["Al", -1.012, 8.256, 20.441], ["Ni", 3.037, 2.024, 20.711], ["Al", 1.012, 6.309, 20.988], ["Ni", 1.012, 0.075, 21.264], ["Al", 3.037, 4.363, 21.538]], "upper_crystal": {"fills_the_heights_above_A": 21.678, "vectors_A": [[-4.05, 0.0, 0.0], [-2.025, -10.5221, 0.0], [-2.025, -1.9485, 0.5511]], "atoms_A": [["Ni", 3.037, 5.14, 16.856], ["Al", 3.037, 3.582, 18.785]]}}, "run_times": ["r²SCAN relaxation between two leads, in our DFT code (116 atoms): 15 s on one H200.", "r²SCAN transmission in our DFT code (174 atoms): 293 s on one H200.", "PBEsol transmission in our DFT code (174 atoms): 233 s on one H200.", "LAK transmission in our DFT code (174 atoms): 363 s on one H200."]}